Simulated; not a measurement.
{"formula": "VZn2", "space_group": "Cmcm", "property": "plasma frequency and Fermi velocity", "method": {"name": "r²SCAN", "program": "The DFT code and BoltzTraP2 26.3.1", "known_error": "In our tests on 28 metals, its plasma frequencies missed the measured ones by 13% in the median and were mostly too high, most of all in the magnets Fe and FeSn, at 1.7 and 2.6 times the measured."}, "notes": ["BoltzTraP2 interpolated the bands from 900 irreducible k-points. The sums over the Fermi surface are at 300 K, without spin–orbit coupling. The plasma frequency is Drude's, unscreened. All electrons are taken to have one mean free path λ, which isn't calculated. Correlations that make electrons heavier are left out.", "These are the figures of the magnetic order that is given, and can change much with that order.", "The remaining notes are on the crystal's structure and ground state.", "r²SCAN can give a metal moments that are too large, or that the real one lacks, and can choose the wrong order.", "r²SCAN's large moments on V made several metals' volumes over 5% too large in our tests."], "caution": "The crystal's structure or ground state is in some doubt; see the notes after the results.", "values": {"plasma_frequency_eV": 3.38, "rms_fermi_velocity_1e5_m_per_s": 4.17, "resistivity_times_mean_free_path_1e-16_ohm_m2": 19.2, "lowest_plasma_frequency_eV": 2.39, "highest_plasma_frequency_eV": 4.06, "resistivity_times_mean_free_path_along_best_axis_1e-16_ohm_m2": 13.0, "resistivity_times_mean_free_path_along_worst_axis_1e-16_ohm_m2": 32.6}, "structure": {"cell": {"a": 2.671, "b": 14.302, "c": 4.373}, "sites": [["V", "4c", 0, 0.0461, 0.25], ["Zn", "4c", 0, 0.3831, 0.25], ["Zn", "4c", 0, 0.7165, 0.25]], "relaxed_in": "r²SCAN", "starting_structure": "a calculated one from the Open Quantum Materials Database"}, "ground_state": {"method": "r²SCAN", "program": "dft", "energy_above_hull_meV_per_atom": 43, "magnetic_order": "antiferromagnetic"}, "notes_on_the_results": {"notes": ["The plasma frequency is 4.06 eV along c, 3.48 along a and 2.39 along b, with a root mean square of 3.38. On their own k-mesh, these sums have 0.35 states per eV and atom at the Fermi level.", "The resistivity times λ is 13.0 × 10⁻¹⁶ Ω m² along c, 20.6 along a and 32.6 along b, with a harmonic mean of 19.2.", "The remaining notes are on the crystal's structure and ground state.", "The crystal lies 43 meV per atom above another structure of this formula, one from Alexandria in space group I4/mmm."]}, "run_times": {"this_property": ["r²SCAN single point with band energies, 5 runs (12 atoms, 540 k-points, spin-polarised): from 18 s (bands at 140 k-points) to 57 s (bands at 900 k-points) on 16 vCPUs (AMD EPYC), summing to 2.9 min.", "BoltzTraP2, band interpolation and Boltzmann transport, 3 runs (12 atoms, 14 bands): from 5 s (140 irreducible k-points) to 9 s (900 irreducible k-points) on 4 vCPUs (AMD EPYC), summing to 20 s.", "Together these used 47 vCPU-minutes."]}}